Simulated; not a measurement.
{"formula": "Cs2PdH2", "space_group": "I4/mmm", "property": "spin–orbit splittings at the band edges", "method": {"name": "r²SCAN with spin–orbit coupling", "program": "dft", "known_error": "In our tests on 11 semiconductors with no atom heavier than tellurium, r²SCAN's split-off energies were typically 5% under the measured ones (in Carrier and Wei, arXiv:cond-mat/0403409), while its gaps are usually too narrow, and its spin splittings have had only one test against measurement (Sakano et al., arXiv:1205.3005)."}, "notes": ["The bands, and so the gap, were made self-consistent with spin–orbit coupling, with no atom moved.", "The crystal has an inversion, which with time reversal keeps every level twofold, so no band's spins are split.", "Coordinates of k are in the reciprocal axes of the conventional cell.", "The remaining notes are on the crystal's structure and ground state.", "The gap in r²SCAN+rVV10 is typically 20 to 30% too narrow, by our tests."], "structure": {"cell": {"a": 4.422, "c": 13.177}, "sites": [["Cs", "4e", 0, 0, 0.3606], ["Pd", "2a", 0, 0, 0], ["H", "4e", 0, 0, 0.1279]], "relaxed_in": "r²SCAN+rVV10", "starting_structure": "a calculated one, made by putting other elements into a structure from the Materials Project or the Crystallography Open Database and relaxing it with the learned potential PET-OMat"}, "values": {"r²SCAN_gap_without_the_coupling_eV": 1.63, "r²SCAN_gap_with_the_coupling_eV": 1.61, "valence_top_at": "zone-boundary point k = (0.5, 0, 0.5)", "conduction_bottom_at": "near k = (0.46, 0, 0)", "valence_spin_splitting_meV": 0, "valence_spin_splitting_coefficient_α_eV_Å": 0, "conduction_spin_splitting_meV": 0, "conduction_spin_splitting_coefficient_α_eV_Å": 0}, "ground_state": {"method": "r²SCAN+rVV10", "program": "dft", "energy_above_hull_meV_per_atom": 0, "magnetic_order": "none"}, "notes_on_the_results": {"notes": ["Without the coupling, neither edge is a threefold level that lies clear of the other bands, so no split-off energy is given."]}, "run_times": {"this_property": ["r²SCAN single point, 2 runs (5 atoms): 4 s (75 k-points) and 8 s (288 k-points) on 4 vCPUs (Intel Xeon).", "r²SCAN single point with band energies, 3 runs (5 atoms, 75 k-points): from 5 s (bands at 30 k-points) to 9 s (bands at 22 k-points) on 4 vCPUs (Intel Xeon), summing to 20 s.", "r²SCAN+SOC single point with band energies (5 atoms, 75 k-points, with a search for the band edges over many further k-points): 7 s on 16 vCPUs (Intel Xeon).", "Together these used 4.0 vCPU-minutes."]}}